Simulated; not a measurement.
{"formula": "Co2P2O7·2H2O", "space_group": "P2_1/c", "property": "Bader charges", "method": {"name": "r²SCAN+U (U = 2.3 eV on Co), with Bader's analysis of the density", "program": "our DFT code", "known_error": "In our tests on over 100 crystals, our DFT code's and VASP's mean charges of an element differed by 0.01 e in the median, and by about 0.3 e at most, in perchlorates, where our DFT code's match a calculation with all the electrons."}, "notes": ["Sites are numbered by element in the order of the structure's list, and are given only where an element's atoms differ by 0.05 e or more.", "A Bader charge is not an oxidation state: in a salt it's usually smaller, and in an alloy it also counts how the atoms share the space.", "Our own script averages the atoms' charges, and gives any maximum of the density on a bond between two like atoms of a non-metal or metalloid to those atoms.", "The remaining notes are on the crystal's structure and ground state.", "In our tests on oxides, the gap in r²SCAN with a U missed measured ones by 0.5 eV on average, and was about as often too wide as too narrow.", "r²SCAN+U can choose the wrong magnetic order, or give one to a crystal that really has none."], "values": {"mean_charges_e": {"Co": 1.5, "H": 0.63, "P": 3.87, "O": -1.47}, "charges_of_unlike_sites_e": {"O1": -1.24, "O2": -1.53, "O3": -1.53, "O4": -1.54, "O5": -1.53, "O6": -1.53, "O7": -1.61, "O8": -1.53, "O9": -1.22}, "mean_basin_volumes_Å3": {"Co": 9.4, "H": 2.0, "P": 2.8, "O": 14.5}}, "structure": {"cell": {"a": 6.337, "b": 13.982, "c": 9.275, "beta": 127.68}, "sites": [["Co", "4e", 0.1836, 0.1118, 0.4174], ["Co", "4e", 0.2959, 0.747, 0.8488], ["H", "4e", 0.0364, 0.5509, 0.6919], ["H", "4e", 0.1511, 0.0255, 0.759], ["H", "4e", 0.364, 0.6026, 0.533], ["H", "4e", 0.4393, 0.1743, 0.8168], ["P", "4e", 0.1407, 0.1875, 0.0739], ["P", "4e", 0.3872, 0.584, 0.1494], ["O", "4e", 0.0331, 0.5032, 0.281], ["O", "4e", 0.0524, 0.2044, 0.1928], ["O", "4e", 0.0819, 0.6609, 0.6213], ["O", "4e", 0.194, 0.6446, 0.1567], ["O", "4e", 0.3227, 0.23, 0.6002], ["O", "4e", 0.3189, 0.0208, 0.6287], ["O", "4e", 0.3257, 0.0933, 0.1538], ["O", "4e", 0.4299, 0.6243, 0.0155], ["O", "4e", 0.491, 0.6522, 0.5614]], "relaxed_in": "r²SCAN+U (U = 2.3 eV on Co)", "starting_structure": "a calculated one from the Materials Project"}, "ground_state": {"method": "r²SCAN+U", "program": "our DFT code", "energy_above_hull_meV_per_atom": 0, "magnetic_order": "antiferromagnetic"}, "run_times": {"this_property": ["Our DFT code, r²SCAN+U single point with Bader charges (136 atoms, 32 k-points, spin-polarised): 8.0 min on 32 vCPUs (AMD EPYC)."]}}